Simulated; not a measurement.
{"formula": "LaScSi", "space_group": "I4/mmm", "property": "magnetic moments under pressure", "method": {"name": "r²SCAN, from cells of slightly less and more volume with the shape and atoms relaxed, at 0 K", "program": "dft", "known_error": "In our tests of r²SCAN on three strongly magnetic metals, the net moment's fall with pressure was within 12% of the measured one in two of them, but three times too small in YFe₂, and in 29 crystals whose d ln m/d ln V was 1 or more, another meta-GGA found no magnetic order in half, and typically differed by a factor of two in the rest."}, "notes": ["The remaining notes are on the crystal's structure and ground state.", "r²SCAN can give a metal moments that are too large, or that the real one lacks, and can choose the wrong order."], "structure": {"cell": {"a": 4.352, "c": 16.283}, "sites": [["La", "4e", 0, 0, 0.177], ["Sc", "4c", 0, 0.5, 0], ["Si", "4e", 0, 0, 0.3827]], "relaxed_in": "r²SCAN", "starting_structure": "a calculated one from the Materials Project"}, "values": {"log_moment_slope_with_log_volume": 0.21, "hydrostatic_bulk_modulus_GPa": 64.9}, "ground_state": {"method": "r²SCAN", "program": "dft", "energy_above_hull_meV_per_atom": 0, "magnetic_order": "ferromagnetic"}, "notes_on_the_results": {"notes": ["With 2% less and more volume (steps of 0.02 in ln V), and the shape and atoms relaxed, in the same magnetic order, the pressure changes by +1.35 and −1.25 GPa, which is a bulk modulus of 64.9 GPa. Each 1% of volume changes a by 0.33% and c by 0.34%.", "The integral of the spin density's size, which is 0.38 μB per atom, changes by −0.54% when squeezed and by +0.32% when stretched, so d ln m/d ln V is 0.21. The net moment changes by 0.000 and −0.003 μB per formula unit."]}, "run_times": {"this_property": ["r²SCAN relaxation in a fixed cell, 5 runs (6 atoms, 576 k-points, spin-polarised): from 17 s to 47 s (both of those: 3 steps) on 16 vCPUs, summing to 2.5 min."]}}